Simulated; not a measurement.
{"subject": "ZnSe with Li on 6.25% of the Zn sites (1.4×10²¹ cm⁻³)", "series": ["Dopants on 6.25% of the Zn sites of ZnSe (1.4×10²¹ cm⁻³)", "Li on Zn in ZnSe"], "host": {"name": "ZnSe", "space_group": "F-43m", "conventional_vectors_ang": {"a": [5.667, 0.0, 0.0], "b": [0.0, 5.667, 0.0], "c": [0.0, 0.0, 5.667]}, "about": "Its lattice was relaxed beforehand in our DFT code, with r²SCAN.", "conduction_edge_at": "Γ", "valence_edge_at": "Γ"}, "cell": {"about": "One neutral dopant in a periodic cell with the undoped lattice, so the dopants form an ordered array, all of them substitutional, with no pairs, clusters or compensating defects. It doesn't show whether so much can be dissolved, or how much of it would be active in a real sample. In particular, one neutral dopant can't form a negative DX centre by taking another's electron.", "formula": "Zn15Se16Li", "nearest_dopants_apart_ang": 9.8, "vectors_ang": [[-5.667, 5.667, 5.667], [5.667, -5.667, 5.667], [5.667, 5.667, -5.667]]}, "structure": {"method": "r²SCAN in VASP 6.6.1 (our patched build), on a k-mesh of 3×3×3, through Γ, with our own optimiser. PBEsol first relaxed 6 starts with no symmetry in a cell of 64 atoms: the dopant on its site, with its neighbours moved out or in, with a bond broken in either of two ways, and shaken. r²SCAN then relaxed the lowest few there, each with the symmetry that it nearly had, and the best once more with no symmetry and a bond stretched. The lowest, and up to three others that might be lower at this concentration, were then relaxed in this cell. A form with less symmetry is taken only if it's lower by about 0.03 eV. In r²SCAN, a dopant whose valence differs from the replaced atom's began with a moment, and unless one is given lost it, or was lower without it. A hybrid's own relaxation, which wasn't run, might trap a carrier that this leaves free.", "site": "Zn site, beside 4 Se", "point_group": "-43m", "keeps_the_site's_symmetry": true, "dopant's_move_ang": 0.0, "bonds_ang": ["Se 2.479", "Se 2.479", "Se 2.479", "Se 2.479"], "the_replaced_atom's_bonds_ang": ["Se 2.454", "Se 2.454", "Se 2.454", "Se 2.454"], "atoms_near_the_dopant_ang": ["Li 0.000 0.000 0.000", "Se 1.431 -1.431 -1.431", "Se -1.431 1.431 -1.431", "Se -1.431 -1.431 1.431", "Se 1.431 1.431 1.431", "Zn -0.034 -2.826 2.826", "Zn -0.034 2.826 -2.826", "Zn -2.826 -0.034 2.826", "Zn 2.826 2.826 0.034", "Zn 2.826 0.034 2.826", "Zn -2.826 2.826 -0.034", "Zn 0.034 2.826 2.826", "Zn 0.034 -2.826 -2.826", "Zn 2.826 -0.034 -2.826", "Zn 2.826 -2.826 -0.034", "Zn -2.826 0.034 -2.826", "Zn -2.826 -2.826 0.034"]}, "lattice_strain": {"method": "r²SCAN in VASP 6.6.1 (our patched build): the doped cell's stress, less the undoped cell's and corrected for the plane waves' cutoff and the forces left on its atoms, over the host's stiffness. This is the strain that would free the cell, to first order, averaged over the dopant's orientations. It includes the free carriers' own effect. The bands below are at the undoped lattice, and the gap's further change is the undoped host's under this strain, in r²SCAN.", "known_error": "Against measured lattices, for 17 dopants in Si, Ge, diamond, GaAs, GaSb and two oxides, the median error in the strain over the dopants' density was 0.25 Å³, or 9%, with every sign right, which passed our check. In those oxides, Nb's in SrTiO₃ was 1% too large, and Sn's in In₂O₃ 37% too small. It has no layered host.", "mean_linear_strain_percent": -0.054, "linear_strain_over_the_dopants'_density_ang3": -0.39, "gap's_further_change_eV": 0.007}, "bands": {"method": "Each method is a self-consistent run in VASP 6.6.1 (our patched build) on the structure above, with a Gaussian smearing of 0.08 eV and no spin–orbit coupling. Our own script unfolds its orbitals by projecting them on the host's Bloch states. A doped cell's band edge is where most of the weight of the host's edge state has gone, so the dopant's own states may lie in the gap beyond it. Where the dopant splits degenerate states, an edge or valley is the mean of those that fold onto one k-point of the cell. Changes are from the same cell with no dopant, and an edge's own shift is against the mean potential at the cores of the host's atoms beyond the dopant's neighbours. A share on an atom is that of the weight within all the atoms' spheres. Carriers count as free where over half of their orbital (or 35%, if that gives a whole number of them) lies on the host's few states nearest the edge, or nearly all on its nearest dozen, and the edge itself holds some. Two filled orbitals that share one such state evenly count as one. The plane waves reach 430 eV, with the PAW files Li_GW, Se_GW and Zn_GW. The undoped host's Fermi surface for that many carriers comes from fine k-meshes of its primitive cell, in the same method, at 0 K, and gives the rigid bands' values. The unfolded band's shift and slope at 4 pairs of k-points then give the values with the dopant, and those with the same carriers in a uniform background in its place. Those points lie away from the array's Bragg planes, on HSE06's surface for the nearest of 0.5, 1, 2 or 3 carriers in the cell. An ordered array also slows an orbital just by mixing in the host's states that it folds nearby, as a random alloy wouldn't. So the slope is divided by that which the same mixture of up to 14 of the nearest would have in the rigid bands. The Fermi level and the edges keep the array's repulsion between those states, except among nearly level ones, whose mean is taken. The optical mass is ne²/ε₀ωp², with ωp unscreened, so a measured plasma edge lies lower by about √ε∞. It has no enhancement by phonons. None of these functionals has the carriers' dynamical screening, which narrows a real doped crystal's gap, and only the hybrid has part of their exchange. The absorption edge is the lowest vertical transition that the carriers don't block, whether or not it's allowed, with no excitons or band tails. The band that holds no carriers is taken to shift as its edge does. The array folds host states near the valence edge onto each other, and the dopant's self-consistent potential mixes them. The scattering potential is the root-mean-square matrix element between those that first become nearly level, about 0.21 eV from the edge and 0.78 Å⁻¹ apart, times the cell's volume. Where a second band is nearly level at the same wavevector, the mean includes the element with it too, which may be zero by symmetry. In the Born approximation the rate of scattering between them goes as its square. It isn't a mobility, and says nothing of scattering between other states. It's left out where the dopant mixes them strongly with further levels.", "known_error": "The masses missed our check against measured plasma energies: for 10 pairs of host and dopant, HSE06's median error was 32%, and the meta-GGAs' 19 to 34%. In HSE06, Mo in In₂O₃ got no mass, and counts as a miss. P in Ge was within 1%, Sn in In₂O₃ about 10% too light, C in GaAs 45% too heavy, and Nb in SrTiO₃ 65% too light. Two labs' masses for Al in ZnO themselves differ by a factor of 1.8. The rise of the absorption edge, or of the Fermi level over the valence edge, missed our check: for 10 donors in oxides and GaN, HSE06's was always above the measured one, by a median of 0.24 eV, or 82%, and the meta-GGAs' by 0.23 to 0.29 eV. It had the right order in 39 of the 41 pairs of one lab's samples that differ by over 0.05 eV. The gap's narrowing by carriers missed our check: for Si in β-Ga₂O₃ and Zn in GaAs, HSE06 gave only about 12% of that inferred from measurements, and the meta-GGAs about 5%. In our tests on F in ZnO and Al in Si, a cutoff of 620 eV with finer grids moved the meta-GGAs' change of gap, Fermi level and mass by at most 1%. For Al in 54 atoms of Si, a finer k-mesh moved HSE06's by 3%, 1% and under 1%. The array's shape matters. For 147 dopants in two shapes of cell, scaled to one concentration, r²SCAN's change of gap differed by a median of 0.012 eV (28% of it), and for one in ten by over 0.04 eV, or more than its own size. Between two shapes of cell, for 120 donors and acceptors in r²SCAN, the dopant's effect on the Fermi level differed by a median of 0.006 eV (2% of its depth), and for one in ten by over 0.04 eV (9%). Its effect on the mass differed by under 4% of the mass for nine in ten. ", "HSE06, a screened hybrid": {"k_mesh": "2×2×2, shifted off Γ", "spin": "It was run without spin.", "outcome": "Each dopant gives 1 free hole to the host's valence band, or 1.4×10²¹ cm⁻³.", "undoped_gap_eV": 2.377, "gap_change_eV": 0.106, "conduction_edge": {"shift_eV": 0.201, "weight_kept_percent": 96, "on_the_dopant_percent": 0.6}, "valence_edge": {"shift_eV": 0.095, "weight_kept_percent": 98, "on_the_dopant_percent": 0.6}, "free_holes": {"with_the_dopant": {"fermi_level_below_the_valence_edge_eV": 0.221, "fermi_level_below_the_conduction_edge_eV": 2.705, "absorption_edge's_rise_eV": 0.519, "optical_mass_in_electron_masses": 0.72, "unscreened_plasma_energy_eV": 1.62}, "undoped_in_a_uniform_background": {"gap_change_eV": 0.0, "fermi_level_below_the_valence_edge_eV": 0.238, "absorption_edge's_rise_eV": 0.43, "optical_mass_in_electron_masses": 0.685, "unscreened_plasma_energy_eV": 1.66}, "undoped_with_rigid_bands": {"fermi_level_below_the_valence_edge_eV": 0.231, "absorption_edge's_rise_eV": 0.424, "optical_mass_in_electron_masses": 0.687, "unscreened_plasma_energy_eV": 1.66, "states_at_the_fermi_level_per_eV_cm3": 9.2e+21}}, "band_at_the_fermi_surface": {"slope_over_the_undoped_band's": 0.95, "at_each_pair_of_k_points": [0.95, 0.95, 0.96, 0.96], "with_only_the_seven_nearest_put_down_to_the_array": 0.95, "with_the_array's_own_slowing": 0.94, "weight_kept_percent": 93, "on_the_dopant_percent": 0.9, "mostly_in_its_shell": "p", "on_the_replaced_atom_when_undoped_percent": 1.2}, "scattering_potential_for_holes_eV_ang3": 30.0}, "r²SCAN, a meta-GGA": {"k_mesh": "6×6×6, shifted off Γ", "spin": "It was run without spin.", "outcome": "Each dopant gives 1 free hole to the host's valence band, or 1.4×10²¹ cm⁻³.", "undoped_gap_eV": 1.85, "gap_change_eV": 0.145, "conduction_edge": {"shift_eV": 0.217, "weight_kept_percent": 95, "on_the_dopant_percent": 0.6}, "valence_edge": {"shift_eV": 0.072, "weight_kept_percent": 98, "on_the_dopant_percent": 0.6}, "free_holes": {"with_the_dopant": {"fermi_level_below_the_valence_edge_eV": 0.208, "fermi_level_below_the_conduction_edge_eV": 2.203, "absorption_edge's_rise_eV": 0.543, "optical_mass_in_electron_masses": 0.757, "unscreened_plasma_energy_eV": 1.58}, "undoped_in_a_uniform_background": {"gap_change_eV": 0.037, "fermi_level_below_the_valence_edge_eV": 0.223, "absorption_edge's_rise_eV": 0.451, "optical_mass_in_electron_masses": 0.718, "unscreened_plasma_energy_eV": 1.62}, "undoped_with_rigid_bands": {"fermi_level_below_the_valence_edge_eV": 0.225, "absorption_edge's_rise_eV": 0.415, "optical_mass_in_electron_masses": 0.71, "unscreened_plasma_energy_eV": 1.63, "states_at_the_fermi_level_per_eV_cm3": 9.5e+21}, "rigid_bands'_change_with_spin_orbit_coupling": {"fermi_level's_depth_eV": 0.102, "optical_mass_percent": 27}}, "band_at_the_fermi_surface": {"slope_over_the_undoped_band's": 0.94, "at_each_pair_of_k_points": [0.93, 0.93, 0.94, 0.94], "with_only_the_seven_nearest_put_down_to_the_array": 0.93, "with_the_array's_own_slowing": 0.92, "weight_kept_percent": 92, "on_the_dopant_percent": 0.9, "mostly_in_its_shell": "p", "on_the_replaced_atom_when_undoped_percent": 1.4}, "scattering_potential_for_holes_eV_ang3": 29.0}, "TASK, a meta-GGA made for band gaps": {"k_mesh": "6×6×6, shifted off Γ", "spin": "It was run without spin.", "outcome": "Each dopant gives 1 free hole to the host's valence band, or 1.4×10²¹ cm⁻³.", "undoped_gap_eV": 2.808, "gap_change_eV": 0.15, "conduction_edge": {"shift_eV": 0.227, "weight_kept_percent": 95, "on_the_dopant_percent": 0.4}, "valence_edge": {"shift_eV": 0.077, "weight_kept_percent": 98, "on_the_dopant_percent": 0.5}, "free_holes": {"with_the_dopant": {"fermi_level_below_the_valence_edge_eV": 0.208, "fermi_level_below_the_conduction_edge_eV": 3.167, "absorption_edge's_rise_eV": 0.54, "optical_mass_in_electron_masses": 0.764, "unscreened_plasma_energy_eV": 1.57}, "undoped_in_a_uniform_background": {"gap_change_eV": 0.046, "fermi_level_below_the_valence_edge_eV": 0.226, "absorption_edge's_rise_eV": 0.454, "optical_mass_in_electron_masses": 0.717, "unscreened_plasma_energy_eV": 1.63}, "undoped_with_rigid_bands": {"fermi_level_below_the_valence_edge_eV": 0.228, "absorption_edge's_rise_eV": 0.409, "optical_mass_in_electron_masses": 0.71, "unscreened_plasma_energy_eV": 1.63, "states_at_the_fermi_level_per_eV_cm3": 9.3e+21}}, "band_at_the_fermi_surface": {"slope_over_the_undoped_band's": 0.93, "at_each_pair_of_k_points": [0.92, 0.92, 0.93, 0.93], "with_only_the_seven_nearest_put_down_to_the_array": 0.93, "with_the_array's_own_slowing": 0.91, "weight_kept_percent": 92, "on_the_dopant_percent": 0.7, "mostly_in_its_shell": "p", "on_the_replaced_atom_when_undoped_percent": 1.5}, "scattering_potential_for_holes_eV_ang3": 30.0}, "LAK, a meta-GGA made for gaps and bonding": {"k_mesh": "6×6×6, shifted off Γ", "spin": "It was run without spin.", "outcome": "Each dopant gives 1 free hole to the host's valence band, or 1.4×10²¹ cm⁻³.", "undoped_gap_eV": 2.324, "gap_change_eV": 0.128, "conduction_edge": {"shift_eV": 0.207, "weight_kept_percent": 96, "on_the_dopant_percent": 0.5}, "valence_edge": {"shift_eV": 0.079, "weight_kept_percent": 98, "on_the_dopant_percent": 0.6}, "free_holes": {"with_the_dopant": {"fermi_level_below_the_valence_edge_eV": 0.204, "fermi_level_below_the_conduction_edge_eV": 2.655, "absorption_edge's_rise_eV": 0.514, "optical_mass_in_electron_masses": 0.781, "unscreened_plasma_energy_eV": 1.56}, "undoped_in_a_uniform_background": {"gap_change_eV": 0.025, "fermi_level_below_the_valence_edge_eV": 0.219, "absorption_edge's_rise_eV": 0.427, "optical_mass_in_electron_masses": 0.741, "unscreened_plasma_energy_eV": 1.6}, "undoped_with_rigid_bands": {"fermi_level_below_the_valence_edge_eV": 0.22, "absorption_edge's_rise_eV": 0.403, "optical_mass_in_electron_masses": 0.734, "unscreened_plasma_energy_eV": 1.61, "states_at_the_fermi_level_per_eV_cm3": 9.7e+21}}, "band_at_the_fermi_surface": {"slope_over_the_undoped_band's": 0.94, "at_each_pair_of_k_points": [0.93, 0.93, 0.94, 0.94], "with_only_the_seven_nearest_put_down_to_the_array": 0.94, "with_the_array's_own_slowing": 0.92, "weight_kept_percent": 93, "on_the_dopant_percent": 0.9, "mostly_in_its_shell": "p", "on_the_replaced_atom_when_undoped_percent": 1.5}, "scattering_potential_for_holes_eV_ang3": 29.0}, "agreement": "The methods agree on the number of free carriers. At the undoped lattice the gap widens in HSE06, r²SCAN, TASK and LAK. Against the rigid bands', the optical mass changes by no more than 8% in HSE06, r²SCAN, TASK and LAK."}, "run_times": ["PBEsol relaxation of a doped cell in VASP, 6 runs (64 atoms): 362 to 809 s each on 8 vCPUs (AMD EPYC, Intel Xeon).", "r²SCAN relaxation of a doped cell in VASP, 2 runs (64 atoms): 1,909 to 4,679 s each on 32 vCPUs (AMD EPYC, Intel Xeon).", "r²SCAN relaxation of a doped cell in VASP (32 atoms): 738 s on 8 vCPUs (AMD EPYC).", "r²SCAN bands of the doped cell in VASP (32 atoms): 517 s on 16 vCPUs (Intel Xeon).", "r²SCAN stress of the doped cell in VASP (32 atoms): 2,264 s on 16 vCPUs (AMD EPYC).", "r²SCAN stress of the undoped cell in VASP (32 atoms): 493 s on 16 vCPUs (AMD EPYC).", "r²SCAN bands of the undoped cell in VASP (32 atoms): 495 s on 32 vCPUs (AMD EPYC).", "r²SCAN bands of the undoped cell with carriers in a uniform background in VASP (32 atoms): 381 s on 32 vCPUs (AMD EPYC).", "TASK bands of the doped cell in VASP (32 atoms): 548 s on 16 vCPUs (AMD EPYC).", "TASK bands of the undoped cell in VASP (32 atoms): 371 s on 32 vCPUs (AMD EPYC).", "TASK bands of the undoped cell with carriers in a uniform background in VASP (32 atoms): 654 s on 32 vCPUs (AMD EPYC).", "LAK bands of the doped cell in VASP (32 atoms): 1,564 s on 16 vCPUs (AMD EPYC).", "LAK bands of the undoped cell in VASP (32 atoms): 304 s on 32 vCPUs (AMD EPYC).", "LAK bands of the undoped cell with carriers in a uniform background in VASP (32 atoms): 801 s on 32 vCPUs (Intel Xeon).", "HSE06 bands of the doped cell in VASP (32 atoms): 1,241 s on 32 vCPUs (Intel Xeon).", "HSE06 bands of the undoped cell in VASP (32 atoms): 1,383 s on 32 vCPUs (AMD EPYC).", "HSE06 bands of the undoped cell with carriers in a uniform background in VASP (32 atoms): 1,270 s on 32 vCPUs (AMD EPYC)."]}